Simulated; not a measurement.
{"formula": "Rb3Ce2NpS6", "space_group": "C2/m", "property": "orbital make-up of the electronic states", "method": {"name": "r²SCAN+rVV10, with Löwdin's projections of the states", "program": "our DFT code", "known_error": "In our tests on 61 crystals, our DFT code and VASP agreed within 0.05 eV on a centre and 1 point on a share nine times in ten, but another choice of orbitals often changes a share by 10 to 60% of itself, and typically moves a centre by 0.1 eV, or by 0.3 for an early metal's d and 0.7 for a metal's p."}, "notes": ["Our DFT code projects the states on free atoms' orbitals, made orthogonal by Löwdin's method, and our own script averages over energy, so counts and shares are approximate.", "A shell's centre is the mean energy of the middle 80% of its filled states, over all its element's atoms, and its marks are the means around their 10% and 90% points. Its count includes its share of the bonds, so a formally empty shell has one too.", "Energies are from the valence-band top, and states are counted down to −12 eV, or −17 for Rb 4p, Ce 5d, Np 6d and S 3p. A shell may have gaps between its marks, so its centre is a mean and needn't be a level. Weight in a distant band can pull a mark far out, and the centre too.", "In reality the 5f states of Np are much changed by spin–orbit coupling and by correlation, which are left out, so their figures are only a rough guide.", "The shares of the highest filled and the lowest empty state are means over any states that are degenerate with them. Those within 0.3 eV can differ, since a flatter band nearby can outweigh that state.", "The rest of the states lies in shells that aren't named, such as most elements' outer s, or in no orbital, as between the atoms. Most metals' empty p shells aren't projected on, so their neighbours' counts and shares take in part of that weight.", "The d shells of Ce and Np are wide enough to take in part of the neighbours' states, so their weight in the filled states can be too high.", "These states are calculated without spin–orbit coupling, which would split Ce 4f and Rb 4p.", "The remaining notes are on the crystal's structure and ground state.", "r²SCAN leaves the 4f electron of trivalent Ce at the Fermi level, which can make an insulator a metal. A partly filled 4f shell has several states in r²SCAN, and a calculation can end in one that is up to 0.1 eV per atom above the lowest.", "A partly filled 5f shell has several states in r²SCAN, and a calculation can end in one that is up to 0.1 eV per atom above the lowest, with another gap and another ranking of the magnetic orders.", "The ground state's moments on neptunium are the spins alone, without the orbital moments that spin–orbit coupling brings. The real moments on neptunium, and their order, may be quite different, or they may vanish.", "r²SCAN puts the filled 5f levels of neptunium too high and the empty ones too low, so the real gap may be much wider than r²SCAN's.", "r²SCAN+rVV10 can choose the wrong magnetic order, or give one to a crystal that really has none."], "caution": "The crystal's structure or ground state is in some doubt; see the notes after the results.", "structure": {"cell": {"a": 7.308, "b": 12.658, "c": 7.982, "beta": 107.72}, "sites": [["Rb", "2a", 0, 0, 0], ["Rb", "4g", 0, 0.3323, 0], ["Ce", "4h", 0, 0.1662, 0.5], ["Np", "2d", 0, 0.5, 0.5], ["S", "4i", 0.2366, 0, 0.699], ["S", "8j", 0.2314, 0.3353, 0.6985]], "relaxed_in": "r²SCAN+rVV10", "starting_structure": "a calculated one from the Alexandria database"}, "values": {"filled_shells": {"Rb 4p": {"electrons_per_atom": 6.0, "centre_eV": -11.91, "lower_mark_eV": -12.5, "upper_mark_eV": -11.7}, "Ce 5d": {"electrons_per_atom": 1.7, "centre_eV": null, "lower_mark_eV": null, "upper_mark_eV": -2.7}, "Ce 4f": {"electrons_per_atom": 1.2, "centre_eV": -0.31, "lower_mark_eV": -2.6, "upper_mark_eV": 0.0}, "Np 6d": {"electrons_per_atom": 1.9, "centre_eV": null, "lower_mark_eV": null, "upper_mark_eV": -2.9}, "Np 5f": {"electrons_per_atom": 4.2, "centre_eV": -0.78, "lower_mark_eV": -2.4, "upper_mark_eV": -0.6}, "S 3p": {"electrons_per_atom": 4.8, "centre_eV": -3.14, "lower_mark_eV": -4.0, "upper_mark_eV": -2.4}}, "shares_within_0.3_eV_of_the_valence_band_top_percent": {"Ce 4f": 98, "Np 5f": 1}, "shares_within_0.3_eV_of_the_conduction_band_bottom_percent": {"Ce 4f": 72, "Ce 5d": 13, "Np 6d": 7, "S 3p": 2, "Np 5f": 2, "the rest": 5}, "shares_of_the_highest_filled_state_percent": {"Ce 4f": 100}, "shares_of_the_lowest_empty_state_percent": {"Ce 5d": 48, "Np 6d": 24, "S 3p": 7, "the rest": 21}, "other_spins_edge_below_the_valence_band_top_eV": 2.18, "other_spins_edge_above_the_conduction_band_bottom_eV": 0.26, "top_and_bottom_have_opposite_spins": false}, "ground_state": {"method": "r²SCAN+rVV10", "program": "our DFT code", "energy_above_hull_meV_per_atom": 0, "magnetic_order": "ferromagnetic", "kind_of_order_is_decided_in_this_method": false}, "notes_on_the_results": {"notes": ["Part of Ce 5d lies far down, among the s bands, which pull its lower mark down to −12.8 eV, and can pull its centre too, which comes out at −4.39 eV, so neither is given as a value.", "Part of Np 6d lies far down, among the s bands, which pull its lower mark down to −13.0 eV, and can pull its centre too, which comes out at −4.84 eV, so neither is given as a value.", "The highest energy at which Rb 4p holds most of the states is −11.37 eV, and the next band begins 6.70 eV above that.", "The remaining notes are on the crystal's structure and ground state.", "The magnetic order is undecided, since the runs disagree on how the lowest states rank.", "The magnetic order is in doubt, since the runs that ranked the orders may have filled the orbitals differently."]}, "run_times": {"this_property": ["Our DFT code, r²SCAN+rVV10 single point with density of states (12 atoms, 100 k-points, 648-point k-mesh for the density of states, spin-polarised): 2.6 min on 16 vCPUs (Intel Xeon)."]}}